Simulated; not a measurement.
{"formula": "Ru6Cu3Sb8", "space_group": "P-3m1", "property": "magnetic ground state among collinear orders", "method": {"name": "r²SCAN", "program": "dft", "known_error": "On metals with no moment on V to Ni or in an f shell in our tests, it told rightly whether a magnet has a net moment or is an antiferromagnet in 4 of 7, gave moments to 7 of 18 that have no magnetic order, and made weak magnets' moments several times too large. Its competing phases and elements may have used any of our builds. Put on one zero, their energies agreed within 0.13 meV per atom in nine of ten, but about one magnetic run in fifty ended in another state."}, "notes": ["The moments are spins alone, and a site's is that within a sphere whose radius is about 0.4 of its atom's shortest bond.", "A label such as Ru2 counts that element's sites, in the structure's order.", "The values with spin–orbit coupling rest on a further run, with no atom moved and the spins started along c. All the others leave it out.", "The polarisation is averaged over about 0.1 eV."], "caution": "Some of these results are doubtful; see the notes after them.", "values": {"magnetic_order": "ferromagnetic", "kind_of_order_is_decided_in_this_method": false, "net_moment_μB_per_formula_unit": 0.49, "magnetisation_T": 0.018, "site_moments_μB": {"Ru2": 0.04, "Ru3": 0.09}, "spin_polarisation_at_fermi_level_percent": 31, "with_spin_orbit": {"net_spin_moment_μB_per_formula_unit": 0.16}, "without_it_on_the_same_k_points": {"net_spin_moment_μB_per_formula_unit": 0.32}, "list_of_orders": [{"order": "parallel spins", "energy_meV_per_magnetic_atom": 0}, {"order": "no moments", "energy_meV_per_magnetic_atom": 1.1}]}, "structure": {"cell": {"a": 8.238, "c": 5.406}, "sites": [["Ru", "1a", 0, 0, 0], ["Ru", "2d", "1/3", "2/3", 0.1951], ["Ru", "3f", 0.5, 0, 0.5], ["Cu", "3e", 0.5, 0, 0], ["Sb", "2d", "1/3", "2/3", 0.7233], ["Sb", "6i", 0.154, 0.846, 0.2746]], "relaxed_in": "r²SCAN", "starting_structure": "a calculated one from the Open Quantum Materials Database"}, "ground_state": {"method": "r²SCAN", "program": "dft", "energy_above_hull_meV_per_atom": 31}, "notes_on_the_results": {"notes": ["By their coarse meshes of k-points, the list's energies can be several meV off.", "The magnetic order is undecided, since the lowest states are too close to rank with confidence. One of them has no moments, and the values are for another. DFT often gives a metal weak moments that the real one lacks, so this one's may not be real.", "This is the lowest state found from seven collinear starts. The list's distances and energies, per magnetic atom, are from rougher runs with fewer k-points, on the structure relaxed from parallel spins. With the full k-points, and relaxed only where that promised a gain, the best other state lies 0.9 meV per magnetic atom higher. The atoms that count as magnetic here are half of the Ru."]}}